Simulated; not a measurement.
{"formula": "La2RhPd4Sb3", "space_group": "P-4m2", "property": "band gap", "method": {"name": "HSE06, without phonons or spin–orbit coupling", "program": "dft", "known_error": "In our tests HSE06 closed several narrow gaps, of up to 0.3 eV, and an optical one of 0.75 eV. A zero can also be false where the real crystal has a lower symmetry."}, "values": {"band_gap_eV": 0.0, "band_gap_with_spin_orbit_eV": null}, "structure": {"cell": {"a": 4.39, "c": 11.255}, "sites": [["La", "2g", 0, 0.5, 0.2353], ["Rh", "1a", 0, 0, 0], ["Pd", "1c", 0.5, 0.5, 0.5], ["Pd", "1d", 0, 0, 0.5], ["Pd", "2g", 0, 0.5, 0.8597], ["Sb", "1b", 0.5, 0.5, 0], ["Sb", "2g", 0, 0.5, 0.6314]], "relaxed_in": "r²SCAN", "starting_structure": "a calculated one from the Alexandria database"}, "ground_state": {"method": "r²SCAN", "program": "dft", "energy_above_hull_meV_per_atom": 109, "band_gap_eV": 0.0, "band_gap_with_spin_orbit_eV": 0.0, "magnetic_order": "none"}, "notes_on_the_results": {"notes": ["HSE06 with spin–orbit coupling wasn't run, since so plain a metal would have no gap with it either."]}, "run_times": {"this_property": ["HSE06 single point with band energies (10 atoms, 72 k-points, bands at 8 k-points): 48 s on 16 vCPUs (AMD EPYC)."]}}